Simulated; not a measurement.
{"formula": "Zn3CoFe8O16", "space_group": "P-4m2", "property": "lattice thermal conductivity", "of": {"temperature_K": 300}, "method": {"name": "the phonons' Boltzmann equation with three-phonon, four-phonon and isotope scattering but none by spins, and wave-like tunnelling between branches, on forces from r²SCAN+U", "program": "The DFT code, phono3py 4.13 and FourPhonon 1.3, with our own scripts for the force constants", "known_error": "In our test of r²SCAN near 300 K on 44 crystals that are bonded in three dimensions, it lay typically 13% above single crystals' measured values and 50% above polycrystals', and one in ten was off by a factor of 2. None of those was a metal or a magnet, or held hydrogen."}, "notes": ["The conductivity is a mean over directions, for the perfect lattice as it is at 0 K, whether or not that survives to this temperature.", "The force constants were fitted to the forces in 26 randomly displaced supercells, with Born charges found by perturbation theory with PBEsol+U, on the crystal as relaxed in that, with a U of 3.32 eV on Co and 3.5 eV on Fe.", "The forces are those of the antiferromagnetic state that was calculated, at 0 K. Heat that the spins carry is left out, and so is their scattering of phonons. That scattering would lower the lattice's part, above all where the spins are disordered. In our test at 300 K, MnF₂, MnO and MnTe, and NiO and Fe₂O₃ with a U, came out at 0.7 to 1.4 times their measured conductivities, but Cr₂O₃ at 3.4 times.", "The strongest bonds set the cubic forces' share, which says little of a loosely held atom.", "The carriers' medians are weighted by the heat that each mode carries, and that of the free path needn't be the product of the other two. These medians follow whichever modes still carry the heat, so more scattering can raise them.", "Branches are counted from the lowest at each wavevector.", "The phonons' mesh has 245 wavevectors, and a listed mode's share of the heat is that of all its equivalent wavevectors together. The modes nearest Γ also stand for the longer waves that the mesh misses, so their shares, and those of the lowest frequencies, depend on the mesh.", "Tunnelling between branches is in the conductivity, and is left out of the shares of the heat and of the medians.", "The crystal is taken as perfectly ordered, and any mixing of its elements on one kind of site, as in a solid solution, would usually lower the conductivity, and greatly if their masses differ widely.", "But for a few atoms, the crystal's cell is nearly 2 copies of a smaller one.", "The smaller cell's bands and phonon branches are folded into this one's zone, so a gap may be direct, or a state or mode lie at Γ, only by that folding.", "An element's sites are numbered in the order in which the structure lists them.", "The heat capacity and the diffusivity too are the vibrations' alone.", "Wavevectors q are in the reciprocal axes of the conventional cell.", "The remaining notes are on the crystal's structure and ground state.", "In our tests on oxides, the gap in r²SCAN with a U missed measured ones by 0.5 eV on average, and was about as often too wide as too narrow.", "r²SCAN+U can choose the wrong magnetic order, or give one to a crystal that really has none."], "structure": {"cell": {"a": 5.973, "c": 8.458}, "sites": [["Zn", "1a", 0, 0, 0], ["Zn", "2g", 0, 0.5, 0.2492], ["Co", "1c", 0.5, 0.5, 0.5], ["Fe", "4j", 0.2502, 0, 0.375], ["Fe", "4k", 0.2499, 0.5, 0.8746], ["O", "4j", 0.2309, 0, 0.6152], ["O", "4j", 0.2695, 0, 0.1349], ["O", "4k", 0.2305, 0.5, 0.6349], ["O", "4k", 0.27, 0.5, 0.1142]], "relaxed_in": "r²SCAN+U (U = 2.3 eV on Co and 2.5 eV on Fe)", "starting_structure": "a calculated one from the Materials Project"}, "values": {"conductivity_W_per_m_K": 20, "conductivity_by_axis_W_per_m_K": {"a": 20, "b": 20, "c": 20}, "isotopically_pure_conductivity_W_per_m_K": 20, "conductivity_in_100_nm_grains_W_per_m_K": 8.0, "frequency_below_which_heat_is_carried_in_100_nm_grains_cm-1": {"50%": 89, "90%": 235}, "percent_of_heat_by_the_lowest_three_branches_in_100_nm_grains": 66, "lattice_thermal_diffusivity_mm2_per_s": 6.6, "isochoric_heat_capacity_MJ_per_m3_K": 2.99, "heat_carriers": {"median_free_path_nm": 200, "median_speed_km_per_s": 3.7, "median_lifetime_ps": 37, "percent_of_heat_capacity_that_carries_half_the_heat": 0.39}, "frequency_below_which_heat_is_carried_cm-1": {"50%": 64, "90%": 122}, "percent_of_heat_by_frequency_cm-1": {"0 to 50": 31, "50 to 75": 30, "75 to 100": 22, "100 to 125": 7, "125 to 150": 2, "150 to 175": 1, "175 to 200": 1, "200 to 225": 1, "over 225": 5}, "percent_of_heat_by_branch": {"1": 25, "2": 35, "3": 25, "4": 4, "5": 1, "6": 0, "7 to 84": 9}, "modes_that_carry_the_most_heat": [{"branch": 3, "at": "q = (1/7, 0, 0)", "equivalent_wavevectors": 4, "frequency_cm-1": 59, "speed_km_per_s": 7.2, "lifetime_ps": 73, "percent_of_heat": 8.1}, {"branch": 2, "at": "q = (1/7, 0, 0)", "equivalent_wavevectors": 4, "frequency_cm-1": 33, "speed_km_per_s": 4.1, "lifetime_ps": 200, "percent_of_heat": 7.3}, {"branch": 3, "at": "q = (1/7, 0, 1/5)", "equivalent_wavevectors": 8, "frequency_cm-1": 84, "speed_km_per_s": 7.1, "lifetime_ps": 33, "percent_of_heat": 6.1}, {"branch": 2, "at": "q = (1/7, 0, 1/5)", "equivalent_wavevectors": 8, "frequency_cm-1": 40, "speed_km_per_s": 3.6, "lifetime_ps": 81, "percent_of_heat": 3.8}, {"branch": 2, "at": "q = (1/7, 1/7, 1/5)", "equivalent_wavevectors": 8, "frequency_cm-1": 57, "speed_km_per_s": 3.9, "lifetime_ps": 71, "percent_of_heat": 3.6}, {"branch": 3, "at": "q = (0, 0, 1/5)", "equivalent_wavevectors": 2, "frequency_cm-1": 55, "speed_km_per_s": 6.8, "lifetime_ps": 66, "percent_of_heat": 3.3}, {"branch": 1, "at": "q = (1/7, 1/7, 0)", "equivalent_wavevectors": 4, "frequency_cm-1": 46, "speed_km_per_s": 3.9, "lifetime_ps": 110, "percent_of_heat": 3.0}, {"branch": 2, "at": "q = (0, 0, 1/5)", "equivalent_wavevectors": 2, "frequency_cm-1": 33, "speed_km_per_s": 4.0, "lifetime_ps": 170, "percent_of_heat": 3.0}], "heat_capacity_weighted_anharmonic_linewidth_percent_of_frequency": 1.9, "cubic_forces_at_classical_thermal_displacements_percent_of_harmonic": 17, "four_phonon_percent_of_heat_carrying_phonons_scattering": 5, "tunnelling_percent_of_conductivity": 3}, "ground_state": {"method": "r²SCAN+U", "program": "dft", "energy_above_hull_meV_per_atom": 3, "magnetic_order": "antiferromagnetic"}, "notes_on_the_results": {"notes": ["The conductivity would be 5% higher without four-phonon scattering, and unchanged in the relaxation-time approximation.", "Our own correction for the longest sound waves, which phono3py's mesh samples poorly, gives 20% of the conductivity.", "The grains' walls are taken to scatter every phonon. The conductivity in grains includes 0.61 W/(m K) of tunnelling, which was calculated again with the walls' scattering added to the modes' widths.", "Tunnelling isn't calculated again for the mean values without four-phonon scattering and with one isotope of each element, but is held at 0.61 W/(m K).", "By the fitted force constants, the lowest optical mode at Γ is 117 cm⁻¹, moving the atoms mostly perpendicular to c, with 68% of its kinetic energy on Fe (43% on Fe2 and 25% on Fe1), 18% on Zn (18% on Zn2) and 14% on O; and the lowest mode of the waves that double the cell, at Z, is 75 cm⁻¹, moving the atoms mostly perpendicular to c, with 46% of its kinetic energy on Fe (28% on Fe2 and 18% on Fe1), 32% on Zn (17% on Zn2 and 16% on Zn1) and 22% on O. A mode can be low because its atoms are heavy, so these shares needn't show which atom is held most loosely.", "A separate calculation of its harmonic spectrum, by frozen waves, found no imaginary mode at its own wavevectors."]}, "run_times": {"this_property": ["Drawing of randomly displaced supercells: 4 s on 4 vCPUs (AMD EPYC).", "r²SCAN+U single point, 17 runs (spin-polarised): from 72 s (168 atoms, 3 k-points) to 7.4 min (280 atoms, 3 k-points) on 16 vCPUs (AMD EPYC), summing to 74 min.", "r²SCAN+U single point, 12 runs (spin-polarised): from 6 s (224 atoms, 2 k-points) to 19 s (280 atoms, 8 k-points) on one H100 GPU, summing to 97 s.", "r²SCAN+U single point (280 atoms, 8 k-points, spin-polarised): 9.6 min on 32 vCPUs (Intel Xeon).", "PBEsol+U single point, 2 runs (56 atoms, 16 k-points, spin-polarised): 33 to 49 s each on 4 vCPUs (Intel Xeon 6975P-C).", "PBEsol+U single point, 2 runs (56 atoms, spin-polarised): 30 s (100 k-points) and 41 s (128 k-points) on 16 vCPUs (AMD EPYC).", "PBEsol+U search for the lowest filling of the orbitals (56 atoms, 9 k-points, spin-polarised, light settings): 6 s on one H100 GPU.", "PBEsol+U relaxation (56 atoms, 32 k-points, spin-polarised, 5 steps): 31 s on 16 vCPUs (AMD EPYC).", "PBEsol+U single point with band energies (56 atoms, 100 k-points, bands at 42 k-points, spin-polarised): 1.8 min on 16 vCPUs (AMD EPYC).", "PBEsol+U single point with band energies (56 atoms, 100 k-points, bands at 6 k-points, spin-polarised): 5 s on one H100 GPU.", "PBEsol+U DFPT permittivity and Born charges with their ground state (56 atoms, 100 k-points, 400-point k-mesh for the field's response in a reduced basis, spin-polarised): 53 min on 32 vCPUs (Intel Xeon).", "phono3py and FourPhonon, phonon Boltzmann transport with three-phonon scattering and randomly sampled four-phonon processes, after a fit of force constants to given forces (28 atoms, 245 three-phonon q-points): 4.2 min on 16 vCPUs (Intel Xeon).", "Together these used 55 vCPU-hours and 1.8 min of an H100."]}}